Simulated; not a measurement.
{"formula": "RhGa3", "space_group": "P4_2/mnm", "property": "relaxed structure and ground state", "method": {"name": "revPBE", "program": "dft", "in_general": "The crystal is relaxed with density functional theory in a plane-wave PAW code, using revPBE, a GGA functional, with spin. DFT starts from a learned potential's guess (PET-MAD or PET-OMat) where that lies near the starting structure, and from the starting structure too where the guess goes far. A few collinear magnetic orders are tried wherever a moment survives, and the relaxation keeps the starting symmetry unless such an order lowers it. All this is at 0 K, for perfectly ordered crystals, without zero-point energy, spin–orbit coupling, a Hubbard U or long-range dispersion forces."}, "structure": {"cell": {"a": 6.584, "c": 6.725}, "sites": [["Rh", "4f", 0.16, 0.16, 0], ["Ga", "4c", 0, 0.5, 0], ["Ga", "8j", 0.3537, 0.3537, 0.2535]], "relaxed_in": "revPBE", "starting_structure": "a calculated one from the Materials Project", "before_relaxation": {"space_group": "P4_2/mnm", "cell": {"a": 6.484, "c": 6.594}, "sites": [["Rh", "4f", 0.1601, 0.1601, 0], ["Ga", "4c", 0, 0.5, 0], ["Ga", "8j", 0.3571, 0.3571, 0.2493]]}}, "values": {"volume_Å3_per_atom": 18.22, "density_g_per_cm3": 7.11, "formation_energy_eV_per_atom": -0.417, "band_gap_eV": 0.0, "magnetic_order": "none"}, "notes_on_the_results": {"notes": ["Relaxed RhGa₃: space group P4_2/mnm, 16 atoms in the primitive cell, 18.22 Å³ per atom, 7.11 g/cm³", "Neighbours: Rh has 8 Ga (2 at 2.47, 2 at 2.48 and 4 at 2.61 Å) and 1 Rh at 2.98 Å. Ga1 has 2 Rh at 2.47 Å (180° apart) and 8 Ga (4 at 3.02 and 4 at 3.04 Å). Ga2 has 3 Rh (1 at 2.48 and 2 at 2.61 Å) and 5 Ga (1 at 2.72, 2 at 3.02 and 2 at 3.04 Å).", "Formation energy: −0.417 eV per atom, from fcc Rh (space group Fm-3m) and α-Ga (space group Cmce).", "Magnetism: no moments survive from a start with parallel spins.", "Band gap (revPBE): none, as the valence and conduction bands overlap, by at least 0.60 eV. The density of states at the Fermi level, averaged over about 0.1 eV, is 0.20 per eV per atom."]}, "run_times": {"this_calculation": ["revPBE single point, 4 runs (16 atoms): from 5 s (108 k-points, light settings) to 12 s (320 k-points) on 4 vCPUs (AMD EPYC), summing to 33 s.", "revPBE relaxation (16 atoms, 128 k-points, 7 steps): 18 s on 4 vCPUs (AMD EPYC).", "revPBE single point with band energies, 2 runs (16 atoms, 150 k-points): 9 s (bands at 98 k-points) and 28 s (bands at 251 k-points) on 16 vCPUs.", "revPBE single point with band energies, 2 runs (16 atoms, 150 k-points): 10 s (bands at 9 k-points) and 13 s (bands at 7 k-points) on 4 vCPUs (AMD EPYC).", "Together these used 15 vCPU-minutes."]}}